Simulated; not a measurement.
{"material": "amorphous Y₄₇Al₃₁Hf₂₂ oxide", "nominal_atomic_percent": {"Al": 11.88, "Hf": 8.43, "O": 61.69, "Y": 18.01}, "how_its_cells_were_made": "The learned potential PET-MAD-S 1.6 cooled 6 melts of about 100 atoms (starting temperature 4100 to 4500 K) at 90 to 99 K/ps, with its pressure corrected to DFT's, to 45% of their starting temperature, and then to 300 K in a few ps. VASP, in r²SCAN+rVV10 without spin, then relaxed each glass's atoms and volume at 0 K. Springs kept the hot anions from pairing. So fast a quench leaves more disorder than a real glass has, and the composition may really crystallise or unmix.", "cell": "Number 4 of 6. One cell's values scatter about the glass's.", "atoms_in_the_cell": {"Al": 12, "Hf": 9, "O": 63, "Y": 18}, "structure": {"method": "A learned potential's quench, last relaxed in r²SCAN+rVV10 by our DFT code.", "cubic_cell_side_angstrom": 10.993, "positions_angstrom": {"Al": [[1.4, 5.32, 1.73], [5.17, 7.79, 1.23], [2.38, 7.69, 0.35], [8.73, 6.2, 7.96], [2.09, 0.34, 8.17], [4.82, 1.59, 9.78], [7.96, 1.24, 10.79], [6.04, 10.04, 10.68], [9.91, 0.61, 2.88], [9.5, 9.32, 7.95], [5.72, 4.7, 7.47], [3.22, 4.8, 4.35]], "Hf": [[0.94, 7.82, 8.47], [8.27, 4.06, 5.53], [3.35, 7.0, 6.63], [6.53, 5.29, 2.83], [6.66, 1.89, 7.23], [3.89, 3.54, 1.61], [0.63, 8.79, 2.34], [9.92, 1.93, 8.2], [9.24, 3.77, 2.2]], "O": [[7.11, 5.8, 7.21], [5.22, 7.77, 7.07], [0.57, 8.21, 4.19], [1.28, 6.63, 6.69], [1.57, 1.15, 0.57], [4.96, 1.38, 5.94], [7.6, 5.82, 4.5], [2.15, 10.05, 3.32], [9.89, 7.86, 1.66], [5.75, 9.55, 9.04], [4.0, 7.05, 0.16], [5.51, 4.59, 1.12], [1.78, 7.04, 1.95], [10.78, 8.75, 6.82], [6.92, 10.93, 7.01], [7.84, 1.92, 5.42], [8.23, 0.15, 3.17], [1.64, 9.75, 8.71], [1.13, 6.94, 10.38], [4.23, 1.81, 2.53], [10.49, 3.61, 9.23], [7.49, 3.51, 3.37], [8.23, 3.07, 7.74], [5.75, 7.16, 2.78], [2.4, 4.6, 0.47], [5.59, 5.38, 9.23], [6.54, 8.34, 0.3], [8.58, 8.63, 4.57], [4.0, 2.83, 10.73], [10.17, 8.88, 9.52], [2.23, 3.79, 5.44], [5.21, 3.05, 8.21], [10.46, 2.19, 2.47], [10.62, 0.44, 4.5], [10.42, 6.39, 8.6], [9.54, 0.01, 7.39], [2.23, 4.33, 2.93], [8.12, 6.06, 9.67], [8.04, 5.36, 1.42], [10.77, 4.86, 1.25], [2.2, 3.82, 8.6], [4.78, 0.22, 10.95], [3.76, 0.86, 8.48], [2.03, 0.82, 6.46], [6.66, 1.68, 9.64], [9.92, 4.17, 4.14], [8.19, 2.73, 0.73], [9.48, 1.0, 10.01], [7.49, 10.69, 0.48], [9.51, 5.42, 6.5], [2.91, 7.2, 8.6], [0.84, 1.28, 8.92], [1.77, 9.31, 0.64], [3.06, 8.98, 5.97], [8.28, 8.03, 7.54], [10.66, 2.82, 6.5], [4.39, 9.21, 1.82], [3.47, 6.51, 4.62], [5.67, 9.35, 4.89], [4.77, 4.23, 3.6], [4.07, 5.12, 6.99], [10.36, 10.35, 1.75], [6.24, 3.71, 5.98]], "Y": [[9.93, 6.55, 10.88], [3.2, 0.08, 1.49], [8.19, 9.24, 2.07], [1.2, 2.94, 10.41], [8.43, 10.79, 5.38], [5.84, 2.19, 4.13], [7.05, 4.28, 10.53], [3.5, 5.28, 9.61], [0.5, 2.63, 4.55], [3.4, 2.68, 6.96], [3.93, 8.6, 3.87], [6.36, 7.49, 8.98], [1.19, 10.06, 5.42], [6.86, 7.6, 5.55], [10.16, 7.22, 5.33], [4.91, 10.09, 6.97], [0.24, 10.67, 10.51], [0.47, 4.65, 7.47]]}}, "density": {"method": "The volume that VASP's r²SCAN+rVV10 gave after the learned potential's quench.", "known_error": "It was 4% from the measured density (root mean square) in 45 oxide glasses and dense films.", "g_per_cm3": 5.67}, "thermal_conductivity": {"method": "Calculated by the harmonic theory of Allen and Feldman, in r²SCAN+rVV10 without spin, by our plane-wave PAW DFT code. That relaxed the cell's atoms again at its volume, to 0.003 eV/Å, and found its force constants by perturbation theory, at 500 eV and Γ. They were interpolated to 4×4×4 wavevectors, with the long-ranged forces of the Born charges. A mode's diffusivity sums its couplings to the others by the heat flux, and we gave that sum's delta function a Gaussian's standard deviation of 1.2 meV, which is four spacings of the lower half of the modes. The modes have Bose–Einstein statistics, and the structure is frozen at every temperature. Anharmonicity, the long free paths of sound waves, any electrons' heat and a film's interfaces are left out.", "known_error": "It usually reads low, and it failed its check on films. For about 55 bulk oxide glasses at room temperature, it gave a median 0.8 of the measured value, and 0.65 to 1.1 for eight in ten. About a quarter of those were measured as diffusivities, which we multiplied by our own heat capacities. For 19 oxide and nitride films the median was 0.8 too, but that range was 0.5 to 1.6, and it predicted the changes between one laboratory's films no better than assuming none. In–Zn and In–Ga–Zn oxides read 0.45 to 0.75, and no oxide of Hf or Zr could be checked. Other temperatures are nearly unchecked, and the cold values can be much lower still, as Si₃N₄'s was at 100 K.", "cautions": ["Some of these results are doubtful; see the notes after them."], "at_300_k_w_per_m_k": 0.855, "along_x_y_and_z_at_300_k_w_per_m_k": [0.869, 0.851, 0.844], "by_temperature_w_per_m_k": {"100 K": 0.415, "150 K": 0.579, "200 K": 0.703, "250 K": 0.791, "300 K": 0.855, "400 K": 0.934, "500 K": 0.978, "600 K": 1.01}, "notes_on_the_results": {"cautions": ["In this cell, some interpolated modes away from Γ are imaginary, and are left out."]}}, "dielectric_response": {"method": "Perturbation theory in r²SCAN+rVV10 by our DFT code, on a shifted 2×2×2 mesh, with the ions' part from the harmonic modes at Γ. One soft mode can dominate that part in a cell.", "known_error": "These weren't themselves checked against measurements. In 356 oxide cells both constants were a median 2% above those of a method in VASP, whose static constant erred by about 25% against measured oxides. That one was 1.6 to 1.8 times too high for five of nine films with much La or Zr, and only 0.4 to 0.6 of the four highest measured constants, those of Nb₂O₅, SrTa₂O₆, LaLuO₃ and a bismuth borate.", "electronic_dielectric_constant": 3.66, "static_dielectric_constant": 18.6, "mean_born_charges_e": {"Al": 2.77, "Hf": 4.6, "O": -2.25, "Y": 3.72}}, "run_times": ["r²SCAN+rVV10 relaxation, perturbation theory with a field and Allen–Feldman sums in our DFT code (102 atoms): 715 s on 16 vCPUs (AMD EPYC)."]}